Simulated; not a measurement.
{"formula": "La2NiPtO6", "space_group": "P2_1/c", "property": "band gap", "method": {"name": "HSE06, without phonons or spin–orbit coupling, but for the values that name the coupling", "program": "dft", "known_error": "In our tests on 44 magnetic insulators of 3d metals, HSE06 missed the measured gap, mostly an edge of absorption, by 0.7 eV on average, and was usually too wide."}, "notes": ["Whether the gap is direct is judged in the zone of the magnetic cell, which is twice as large as the crystal's primitive cell and folds its bands.", "Excitations within a partly filled d shell can absorb light far below this gap.", "That is with the moments along c, and is only an estimate, since a magnet's band edges may be other states in the two methods.", "The remaining notes are on the crystal's structure and ground state.", "r²SCAN+U can choose the wrong magnetic order, or give one to a crystal that really has none."], "caution": "The crystal's structure or ground state is in some doubt; see the notes after the results.", "structure": {"cell": {"a": 5.571, "b": 5.671, "c": 9.664, "beta": 125.09}, "sites": [["La", "4e", 0.2386, 0.0489, 0.7495], ["Ni", "2a", 0, 0, 0], ["Pt", "2d", 0.5, 0, 0.5], ["O", "4e", 0.1616, 0.2046, 0.4539], ["O", "4e", 0.251, 0.7092, 0.4533], ["O", "4e", 0.3385, 0.0201, 0.2516]], "relaxed_in": "r²SCAN+U (U = 2.4 eV on Ni)", "starting_structure": "a calculated one from the Open Quantum Materials Database"}, "values": {"band_gap_eV": 3.48, "gap_type": "indirect", "least_direct_gap_eV": 3.55, "band_gap_with_spin_orbit_eV": 3.37, "sizes_of_the_largest_moments_within_atomic_spheres_μB": {"Ni": 1.69}}, "ground_state": {"method": "r²SCAN+U", "program": "dft", "energy_above_hull_meV_per_atom": 0, "band_gap_eV": 2.22, "band_gap_with_spin_orbit_eV": 2.11, "magnetic_order": "antiferromagnetic"}, "notes_on_the_results": {"notes": ["The gap with spin–orbit coupling is HSE06's, less the 0.11 eV that the coupling takes from the gap in r²SCAN+U on this structure.", "The remaining notes are on the crystal's structure and ground state.", "The ground state's band edges weren't searched for again with spin–orbit coupling, so its gap with that may be too wide."]}, "run_times": {"this_property": ["HSE06 single point with band energies (40 atoms, 18 k-points, bands at 3 k-points, spin-polarised): 7.0 min on 32 vCPUs (AMD EPYC)."]}}